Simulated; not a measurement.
{"formula": "Ca3Fe2O7", "space_group": "Cmc2_1", "property": "electric field gradients and quadrupole couplings", "method": {"name": "r²SCAN+U (U = 2.5 eV on Fe)", "program": "dft", "known_error": "In our tests on 74 crystals, none a known magnet or with a U, 83 quadrupole couplings lay typically 10% from the measured ones, but small ones can be far off, and in four salts with nearly degenerate d orbitals Fe's Mössbauer splittings were mostly 1.6 to 3 times too large."}, "notes": ["The gradients are for atoms at rest. Vzz is the tensor's principal value of largest size. A coupling is the size of eQVzz/h, for the isotope's tabulated quadrupole moment Q (Stone, IAEA, INDC(NDS)-0833, 2021). A site's number counts its element's sites in the structure's order.", "The gradients are those of the magnetic state, whose order, uneven filling of the orbitals or slight distortion can give a site a gradient or an asymmetry that the structure's symmetry forbids. Where it makes a site's atoms differ, the largest is given. An NQR line leaves out the hyperfine field of that order, which would split it.", "The remaining notes are on the crystal's structure and ground state.", "r²SCAN+U can choose the wrong magnetic order, or give one to a crystal that really has none."], "caution": "Some of these results are doubtful; see the notes after them.", "values": {"sites": {"Ca1": {"Vzz_1e21_V_per_m2": -1.94, "asymmetry": 0.37, "isotope": "43Ca", "quadrupole_coupling_size_MHz": 1.91, "highest_NQR_line_MHz": 0.404}, "Ca2": {"Vzz_1e21_V_per_m2": -2.91, "asymmetry": 0.77, "isotope": "43Ca", "quadrupole_coupling_size_MHz": 2.87, "highest_NQR_line_MHz": 0.576}, "Fe": {"Vzz_1e21_V_per_m2": -2.0, "asymmetry": 0.13}, "O1": {"Vzz_1e21_V_per_m2": 13.0, "asymmetry": 0.01, "Vzz_axis": "along a (towards a neighbouring Fe)", "isotope": "17O", "quadrupole_coupling_size_MHz": 8.06, "highest_NQR_line_MHz": 2.42}, "O2": {"Vzz_1e21_V_per_m2": 11.4, "asymmetry": 0.06, "Vzz_axis": "towards a neighbouring Fe", "isotope": "17O", "quadrupole_coupling_size_MHz": 7.03, "highest_NQR_line_MHz": 2.11}, "O3": {"Vzz_1e21_V_per_m2": 11.8, "asymmetry": 0.1, "Vzz_axis": "towards a neighbouring Fe", "isotope": "17O", "quadrupole_coupling_size_MHz": 7.3, "highest_NQR_line_MHz": 2.19}, "O4": {"Vzz_1e21_V_per_m2": 5.82, "asymmetry": 0.16, "Vzz_axis": "towards a neighbouring Fe", "isotope": "17O", "quadrupole_coupling_size_MHz": 3.6, "highest_NQR_line_MHz": 1.08}}}, "structure": {"cell": {"a": 19.235, "b": 5.357, "c": 5.334}, "sites": [["Ca", "4a", 0, 0.2447, 0], ["Ca", "8b", 0.1857, 0.2387, 0.0583], ["Fe", "8b", 0.0989, 0.2514, 0.5325], ["O", "4a", 0, 0.3134, 0.5427], ["O", "8b", 0.0851, 0.03, 0.2516], ["O", "8b", 0.1094, 0.4698, 0.812], ["O", "8b", 0.1973, 0.1988, 0.5222]], "relaxed_in": "r²SCAN+U (U = 2.5 eV on Fe)", "starting_structure": "a calculated one from the Materials Project"}, "ground_state": {"method": "r²SCAN+U", "program": "dft", "energy_above_hull_meV_per_atom": 0, "magnetic_order": "ferromagnetic", "kind_of_order_is_decided_in_this_method": false}, "notes_on_the_results": {"notes": ["By Löwdin's projections, O1's p orbital along the axis of Vzz holds 1.48 electrons, and the two across it 1.77 each on average; O2's p orbital along the axis of Vzz holds 1.51 electrons, and the two across it 1.76 each on average; O3's p orbital along the axis of Vzz holds 1.50 electrons, and the two across it 1.76 each on average. These counts move charge from anions to cations, so they compare only between sites with like neighbours, and to about 0.03 electron. In our tests such counts followed large changes of a gradient, but not always those of about 10%.", "At Ca1, Ca2 and Fe, a coarser mesh of k-points may change the gradient by up to a quarter, or by 0.04 × 10²¹ V/m² where it is small.", "The remaining notes are on the crystal's structure and ground state.", "The magnetic order is undecided, since the lowest states are too close to rank with confidence.", "The electrons with a U may settle in several states, and this is the lowest that a search found in this cell.", "The crystal comes out as a metal with its U, which suits insulators: a U favours moments, and an order of charges or orbitals that would open a gap can be missed."]}, "run_times": {"this_property": ["r²SCAN+U single point with electric field gradients, 2 runs (24 atoms, spin-polarised): 91 s (336 k-points) and 3.1 min (720 k-points) on 16 vCPUs (AMD EPYC).", "r²SCAN+U single point (24 atoms, 336 k-points, spin-polarised): 2.3 min on 16 vCPUs (AMD EPYC).", "Together these used 1.8 vCPU-hours."]}}